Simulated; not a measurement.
{"formula": "La2CdO4", "space_group": "C2/m", "property": "orbital make-up of the electronic states", "method": {"name": "r²SCAN, with Löwdin's projections of the states", "program": "our DFT code", "known_error": "In our tests on 61 crystals, our DFT code and VASP agreed within 0.05 eV on a centre and 1 point on a share nine times in ten, but another choice of orbitals often changes a share by 10 to 60% of itself, and typically moves a centre by 0.1 eV, or by 0.3 for an early metal's d and 0.7 for a metal's p."}, "notes": ["Our DFT code projects the states on free atoms' orbitals, made orthogonal by Löwdin's method, and our own script averages over energy, so counts and shares are approximate.", "A shell's centre is the mean energy of the middle 80% of its filled states, over all its element's atoms, and its marks are the means around their 10% and 90% points. Its count includes its share of the bonds, so a formally empty shell has one too.", "What a shell has below the lowest energy that is counted, as in the 2s bands of N, O and F, is left out, so its count can be short.", "In our tests against measurement (in arXiv:1505.05245 and arXiv:2007.11150), r²SCAN put the d states of Zn and Cd 1.6 to 3.2 eV too high.", "Energies are from the valence-band top, and states are counted down to −12 eV, or −17 for Cd 4d. A shell may have gaps between its marks, so its centre is a mean and needn't be a level. Weight in a distant band can pull a mark far out, and the centre too.", "The shares of the highest filled and the lowest empty state are means over any states that are degenerate with them. Those within 0.3 eV can differ, since a flatter band nearby can outweigh that state.", "The d shell of La is wide enough to take in part of the neighbours' states, so its weight in the filled states can be too high.", "The f shell of La is empty in the free atom, so its count is mixed in from other states, and its weight in the filled states depends much on the projection.", "The remaining notes are on the crystal's structure and ground state.", "The gap in r²SCAN is typically 20 to 30% too narrow, by our tests."], "caution": "Some of these results are doubtful; see the notes after them.", "values": {"filled_shells": {"La 5d": {"electrons_per_atom": 1.2, "centre_eV": -1.9, "lower_mark_eV": -3.1, "upper_mark_eV": -0.8}, "La 4f": {"electrons_per_atom": 0.2, "centre_eV": -0.99, "lower_mark_eV": -2.3, "upper_mark_eV": -0.2}, "Cd 4d": {"electrons_per_atom": 9.9, "centre_eV": -6.9, "lower_mark_eV": -7.0, "upper_mark_eV": -6.2}, "O 2p": {"electrons_per_atom": 4.9, "centre_eV": -1.3, "lower_mark_eV": -2.7, "upper_mark_eV": -0.3}}, "shares_within_0.3_eV_of_the_valence_band_top_percent": {"O 2p": 87, "Cd 4d": 3, "La 4f": 3, "La 5d": 2, "the rest": 5}, "shares_within_0.3_eV_of_the_conduction_band_bottom_percent": {"O 2p": 17, "La 5d": 4, "Cd 4d": 2, "La 4f": 2, "the rest": 74}, "shares_of_the_highest_filled_state_percent": {"O 2p": 88, "La 4f": 3, "Cd 4d": 3, "La 5d": 2, "the rest": 3}, "shares_of_the_lowest_empty_state_percent": {"O 2p": 15, "La 5d": 4, "Cd 4d": 3, "La 4f": 2, "the rest": 76}}, "structure": {"cell": {"a": 14.32, "b": 3.829, "c": 10.565, "beta": 121.81}, "sites": [["La", "4i", 0.1134, 0, 0.4552], ["La", "4i", 0.3428, 0, 0.1879], ["Cd", "4i", 0.352, 0, 0.7925], ["O", "4i", 0.0812, 0, 0.6532], ["O", "4i", 0.2548, 0, 0.3664], ["O", "4i", 0.295, 0, 0.9353], ["O", "4i", 0.4568, 0, 0.7125]], "relaxed_in": "r²SCAN", "starting_structure": "a calculated one, made by putting other elements into a structure from the Materials Project or the Crystallography Open Database and relaxing it with the learned potential PET-OMat"}, "ground_state": {"method": "r²SCAN", "program": "our DFT code", "energy_above_hull_meV_per_atom": 41, "magnetic_order": "none"}, "notes_on_the_results": {"notes": ["The rest of the states lies in shells that aren't named, such as most elements' outer s, or in no orbital, as between the atoms. At the conduction-band bottom it is so large that the named shells are a poor description. Most metals' empty p shells aren't projected on, so their neighbours' counts and shares take in part of that weight."]}, "run_times": {"this_property": ["Our DFT code, r²SCAN single point with density of states (14 atoms, 7×7×7 k-mesh, 16×16×16 k-mesh for the density of states): 3.0 min on 16 vCPUs (Intel Xeon)."]}}